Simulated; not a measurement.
{"formula": "FeAsO4", "space_group": "Imma", "property": "refractive index and optical absorption", "method": {"name": "r²SCAN+U by independent particles, moved to HSE06's gap, without excitons, local fields, phonons or spin–orbit coupling", "program": "dft", "known_error": "We have no test on magnets, and in our tests on 54 other crystals with direct gaps over 1.2 eV, it missed the refractive index measured below the gap by 3% on average."}, "notes": ["In a magnet one shift for all transitions is crude, and those within an ion's own shell, which colour many such crystals, are missing.", "The onsets share the error of HSE06's gap. In our tests on 44 magnetic insulators of 3d metals, HSE06 missed the measured gap, mostly an edge of absorption, by 0.7 eV on average, and was usually too wide.", "The remaining notes are on the crystal's structure and ground state.", "A real form can lie above another if it is made at high pressure or temperature. DFT can also misrank two forms, as r²SCAN puts rutile above anatase, and hcp Co above bcc.", "In our tests on oxides, the gap in r²SCAN with a U missed measured ones by 0.5 eV on average, and was about as often too wide as too narrow.", "r²SCAN+U can choose the wrong magnetic order, or give one to a crystal that really has none."], "structure": {"cell": {"a": 10.82, "b": 13.55, "c": 6.554}, "sites": [["Fe", "4a", 0, 0, 0], ["Fe", "8g", 0.25, 0.136, 0.25], ["As", "4e", 0, 0.25, 0.0692], ["As", "8g", 0.25, 0.5731, 0.25], ["O", "8h", 0, 0.1447, 0.9373], ["O", "8i", 0.1275, 0.25, 0.2245], ["O", "16j", 0.1361, 0.0156, 0.2093], ["O", "16j", 0.2185, 0.1395, 0.5449]], "relaxed_in": "r²SCAN+U (U = 2.5 eV on Fe)", "starting_structure": "a measured one from the Crystallography Open Database"}, "values": {"refractive_index_at_long_wavelengths": 1.88, "electronic_permittivity": 3.54, "refractive_index_at_589_nm": 1.94, "refractive_index_at_589_nm_by_polarisation": {"along a": 1.86, "along b": 1.99, "along c": 1.97}, "birefringence_at_long_wavelengths": 0.111, "birefringence_at_589_nm": 0.123, "abbe_number": 19, "onset_of_direct_absorption_at_1_per_μm_eV": 3.72, "onset_above_band_gap_eV": 0.13, "onset_of_direct_absorption_at_10_per_μm_eV": 4.07, "direct_absorption_at_589_nm_per_μm": 0, "efficiency_of_an_ideal_solar_cell_0.5_μm_thick_by_direct_absorption_percent": 0.5}, "ground_state": {"method": "r²SCAN+U", "program": "dft", "energy_above_hull_meV_per_atom": 13, "magnetic_order": "antiferromagnetic"}, "notes_on_the_results": {"notes": ["Every transition is moved up by 1.04 eV, which makes the least direct gap 3.61 eV, as in HSE06. That is also its band gap, to within 0.02 eV.", "The transition across r²SCAN+U's least direct gap is forbidden or nearly so: its Kane energy 2|p|²/m is under 0.01 eV. The first transition at that point whose mean Kane energy is 1 eV or more lies 1.70 eV higher.", "Some polarisation reaches 1 per μm at 3.70 eV, and at 3.79 eV all of them do, a spread of 0.09 eV. By axis, it is first reached at 3.79 eV along a, 3.70 eV along b and 3.73 eV along c.", "Up to 11 eV, the mean ε₂, smoothed, has peaks of 3.2 at 4.6 eV and 2.3 at 8.0 eV.", "The remaining notes are on the crystal's structure and ground state.", "The crystal lies 13 meV per atom above another structure of this formula, one from our own calculations in space group Pbcn."]}, "run_times": {"this_property": ["HSE06 single point with band energies (72 atoms, 4 k-points, bands at 8 k-points, spin-polarised): 4.1 min on 32 vCPUs (AMD EPYC).", "r²SCAN+U single point with independent-particle optics (72 atoms, 54 k-points, 268 empty bands, spin-polarised): 68 min on 32 vCPUs (AMD EPYC).", "r²SCAN+U single point with independent-particle optics (72 atoms, 54 k-points, 1 k-point for the optics, 170 empty bands, spin-polarised): 3.1 min on 16 vCPUs (AMD EPYC).", "Together these used 39 vCPU-hours."]}}